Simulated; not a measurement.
{"formula": "Ba5Rh2Au2", "space_group": "Cmce", "property": "Bader charges", "method": {"name": "r²SCAN, with Bader's analysis of the density", "program": "our DFT code", "known_error": "In our tests on over 100 crystals, our DFT code's and VASP's mean charges of an element differed by 0.01 e in the median, and by about 0.3 e at most, in perchlorates, where our DFT code's match a calculation with all the electrons."}, "notes": ["Sites are numbered by element in the order of the structure's list, and are given only where an element's atoms differ by 0.05 e or more.", "A Bader charge is not an oxidation state: in a salt it's usually smaller, and in an alloy it also counts how the atoms share the space.", "Our own script averages the atoms' charges, and gives any maximum of the density on a bond between two like atoms of a non-metal or metalloid to those atoms.", "Electrons between the atoms, as in an electride, count as an atom's unless the density has a maximum there.", "The values leave out spin–orbit coupling."], "structure": {"cell": {"a": 16.589, "b": 8.503, "c": 8.378}, "sites": [["Ba", "4a", 0, 0, 0], ["Ba", "16g", 0.1294, 0.1715, 0.3323], ["Rh", "8f", 0, 0.1191, 0.608], ["Au", "8d", 0.2065, 0, 0]], "relaxed_in": "r²SCAN", "starting_structure": "a calculated one from the Alexandria database"}, "values": {"mean_charges_e": {"Ba": 1.1, "Rh": -1.51, "Au": -1.24}, "charges_of_unlike_sites_e": {"Ba1": 1.01, "Ba2": 1.12}, "mean_basin_volumes_Å3": {"Ba": 29.1, "Rh": 33.6, "Au": 41.5}}, "ground_state": {"method": "r²SCAN", "program": "our DFT code", "energy_above_hull_meV_per_atom": 36, "magnetic_order": "none"}, "run_times": {"this_property": ["Our DFT code, r²SCAN single point with Bader charges (18 atoms, 144 k-points): 35 s on 16 vCPUs (Intel Xeon)."]}}